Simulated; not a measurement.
{"formula": "CuAu5Ge", "space_group": "C2/c", "property": "plasma frequency and Fermi velocity", "method": {"name": "r²SCAN", "program": "The DFT code and BoltzTraP2 26.3.1", "known_error": "In our tests on 28 metals, its plasma frequencies missed the measured ones by 13% in the median and were mostly too high, most of all in the magnets Fe and FeSn, at 1.7 and 2.6 times the measured."}, "notes": ["BoltzTraP2 interpolated the bands from 5351 irreducible k-points. The sums over the Fermi surface are at 300 K, without spin–orbit coupling. The plasma frequency is Drude's, unscreened. All electrons are taken to have one mean free path λ, which isn't calculated. Correlations that make electrons heavier are left out."], "structure": {"cell": {"a": 10.503, "b": 5.454, "c": 8.793, "beta": 103.85}, "sites": [["Cu", "4a", 0, 0, 0], ["Au", "4e", 0, 0.2835, 0.25], ["Au", "8f", 0.1386, 0.4011, 0.0053], ["Au", "8f", 0.2254, 0.1728, 0.6752], ["Ge", "4e", 0, 0.7929, 0.25]], "relaxed_in": "r²SCAN", "starting_structure": "a calculated one from the Alexandria database"}, "values": {"plasma_frequency_eV": 4.7, "rms_fermi_velocity_1e5_m_per_s": 6.92, "resistivity_times_mean_free_path_1e-16_ohm_m2": 16.6, "lowest_plasma_frequency_eV": 4.2, "highest_plasma_frequency_eV": 5.02, "resistivity_times_mean_free_path_along_best_axis_1e-16_ohm_m2": 15.4, "resistivity_times_mean_free_path_along_worst_axis_1e-16_ohm_m2": 19.7}, "ground_state": {"method": "r²SCAN", "program": "dft", "energy_above_hull_meV_per_atom": 89, "magnetic_order": "none"}, "notes_on_the_results": {"notes": ["The plasma frequency is 5.02 eV at 5° from [10−1], 4.86 along b and 4.20 at 6° from [101], with a root mean square of 4.70. On their own k-mesh, these sums have 0.31 states per eV and atom at the Fermi level.", "The resistivity times λ is 19.7 × 10⁻¹⁶ Ω m² along [101] and 15.4 across that direction, with a harmonic mean of 16.6."]}, "run_times": {"this_property": ["r²SCAN single point with band energies, 17 runs (14 atoms, 200 k-points): from 27 s (bands at 88 k-points) to 1.9 min (bands at 765 k-points) on 16 vCPUs (Intel Xeon), summing to 20 min.", "BoltzTraP2, band interpolation and Boltzmann transport, 4 runs (14 atoms, 4 bands): from 2 s (88 irreducible k-points) to 19 s (1,842 irreducible k-points) on 4 vCPUs, summing to 34 s.", "BoltzTraP2, band interpolation and Boltzmann transport (14 atoms, 4 bands, 5,351 irreducible k-points): 78 s on 32 vCPUs (AMD EPYC).", "Together these used 6.0 vCPU-hours."]}}